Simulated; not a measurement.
{"formula": "SrNi2Si", "space_group": "Pmmn", "property": "Raman spectrum", "method": {"name": "harmonic modes at Γ, from force constants by perturbation theory in r²SCAN", "program": "The DFT code, with our own scripts for the modes and their symmetries", "known_error": "In our tests on 8 metals, half of 23 measured Raman lines were met within 2.1%, but three were 13 to 15% off."}, "notes": ["Only a few kinds of bond are examined in naming a mode's motion, so it may also stretch others.", "The lines' areas aren't calculated.", "The k-points can move a metal's low modes far: in our tests a denser mesh raised one by half in one metal, and made a large imaginary one real in another."], "caution": "Some of these results are doubtful; see the notes after them.", "values": {"lines_allowed_by_symmetry": 12, "strongest_line_cm-1": null, "strongest_line_percent_of_area": null, "strongest_line_efficiency_1e-9_per_cm_per_sr": null, "total_efficiency_1e-9_per_cm_per_sr": null, "lines": [{"frequency_cm-1": 78, "symmetry": "B2g", "kinetic_energy_and_motion": "Sr 100%"}, {"frequency_cm-1": 117, "symmetry": "B3g", "kinetic_energy_and_motion": "Sr 97%"}, {"frequency_cm-1": 117, "symmetry": "Ag", "kinetic_energy_and_motion": "Sr 89%"}, {"frequency_cm-1": 165, "symmetry": "B3g", "kinetic_energy_and_motion": "Ni 98%"}, {"frequency_cm-1": 192, "symmetry": "B3g", "kinetic_energy_and_motion": "Ni 88%"}, {"frequency_cm-1": 198, "symmetry": "B2g", "kinetic_energy_and_motion": "Ni 75%, Si 25%"}, {"frequency_cm-1": 199, "symmetry": "Ag", "kinetic_energy_and_motion": "Ni 91%"}, {"frequency_cm-1": 216, "symmetry": "Ag", "kinetic_energy_and_motion": "Si 76%, Ni 20%"}, {"frequency_cm-1": 254, "symmetry": "B1g", "kinetic_energy_and_motion": "Ni 100%"}, {"frequency_cm-1": 284, "symmetry": "Ag", "kinetic_energy_and_motion": "Ni 81%, Si 18%"}, {"frequency_cm-1": 349, "symmetry": "B3g", "kinetic_energy_and_motion": "Si 89%; stretches Ni–Si"}, {"frequency_cm-1": 397, "symmetry": "B2g", "kinetic_energy_and_motion": "Si 75%, Ni 25%; stretches Ni–Si"}], "optical_modes_by_where_symmetry_allows_them": {"Raman": "4Ag + B1g + 3B2g + 4B3g", "infrared": "3B1u + 3B2u + 2B3u", "neither Raman nor infrared": "Au"}}, "structure": {"origin_choice": 2, "cell": {"a": 3.994, "b": 6.483, "c": 5.671}, "sites": [["Sr", "2a", 0.25, 0.25, 0.1179], ["Ni", "4e", 0.25, 0.0645, 0.6009], ["Si", "2b", 0.25, 0.75, 0.4046]], "relaxed_in": "r²SCAN", "starting_structure": "a calculated one from the Open Quantum Materials Database"}, "ground_state": {"method": "r²SCAN", "program": "dft", "energy_above_hull_meV_per_atom": 0, "magnetic_order": "none"}, "notes_on_the_results": {"notes": ["In r²SCAN the crystal has no gap, so any laser would be in resonance.", "A separate calculation of its harmonic spectrum, by frozen waves, found no imaginary mode at its own wavevectors."]}, "run_times": {"this_property": ["r²SCAN DFPT Γ-point phonons with their ground state (8 atoms, 600 k-points): 9.8 min on 16 vCPUs (AMD EPYC)."]}}